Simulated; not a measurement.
{"what": "The passage of one Au atom through graphene with a single C vacancy, at 6% biaxial tension.", "series": ["Metals through graphene with a single C vacancy, at 6% biaxial tension (the metal changes)", "Au through graphene with a single C vacancy, under biaxial tension (the strain changes)"], "method": "Plane-wave PAW DFT in our DFT code, with a smooth cutoff about 420 eV, Gaussian smearing of 0.05 eV, a dipole correction and a search for lower electronic states at each minimum and top. Structures, and every value that names no other method, are from r²SCAN+rVV10 on a shifted 2×2 k-mesh, at its own lattice constant. The values of HSE06+rVV10, rev-vdW-DF2, RPBE are single points at those structures, and not their own minima or saddles. HSE06's rVV10 has our DFT code's own fitted damping. RPBE has no dispersion. Each value under energies includes the change that r²SCAN+rVV10 gave on a shifted 4×4 k-mesh. The periodic cell is neutral, with one guest, and the sheet free-standing, with no substrate, metal film or field. Energies are static, with no zero-point or thermal terms, and with collinear spin and no spin–orbit coupling.", "search": "The learned potential PET-MAD-S 1.6 proposed the structures: it dropped the atom on up to ten spots of each face (or of one, where they're alike) and put it at 16 random places in the sheet, all within 2.3 Å of the defect's middle, and relaxed 4 ways through, of which 1 had its minima relaxed in DFT. The minima and tops given here were then relaxed in r²SCAN+rVV10, with every atom free and the cell fixed, the tops by a climbing elastic band. The atom was also dropped into the widest channel in r²SCAN+rVV10 itself. The path is the lowest over all those hops, which may be joined through copies by symmetry. Hops that looked far lower than the highest weren't climbed. No path was tried on which the atom stays behind in place of one of the sheet's, so a lower route may exist.", "lab_check": "The barriers are unchecked, as we found no measured one for a metal's passage through a known opening. Against related measurements, mostly on supported sheets or bulk crystals, r²SCAN+rVV10 missed two of our marks. Taking a top under the free atom's energy plus 0.3 eV as passable, it gave 4 of 5 reported outcomes (3 of them inferred with DFT's help), but not the only one that was blocked, Au at bilayer silica. For K on graphene it gave a binding 46% (0.46 eV) stronger, and a height just over 7% lower, than those on graphite, against marks of 25% and 7%. It met our marks on 6 bond lengths in graphene's holes (1.2% off on average; 4 are EXAFS fits of N-doped carbon powders) and on adatoms' sites and magnetism (5 of 6 right, but not Co's site).", "known_errors": "The search can miss a lower path or minimum. A second one, with other random starts and twice the effort, moved 5 of 58 random cases' barriers by over 0.1 eV: one down by 0.4 eV (53%), and four up by 8 to 14%. Another learned potential led DFT to a barrier over 0.1 eV lower in 2 of 27 (by 4 to 5%), and to such a deeper minimum in 1 of 28 (by 7% of its binding). Cells about twice as large moved 10 barriers by 0.05 eV on average (1.5% of their mean, but 45% of the smallest), and their binding energies by up to 7%, though the cases that depend most on the k-mesh weren't among them. In 4 cases VASP, on the same structures, differed by up to 0.02 eV in the barrier (at most 8%) and up to 0.13 eV in the binding energy (29% of that one).", "definitions": "A minimum counts if the guest has pulled none of the sheet's atoms from its place and lies within 3.1 Å of the defect's axis, or else only where no other was found. A landing is the lowest such one that an atom dropped from that side relaxed into, which can lie within the sheet, or at which the proposed paths stopped at over 0.5 Å from the middle on that side, if the way from there has the same top. A barrier is the path's top over that landing, so it leaves out the energy to get away again afterwards. The binding energy is the free atom's and the empty sheet's, less that of the deepest minimum that counts, which needn't lie on the path. A height is over the sheet's middle plane, as that lies about the atom. The solid metal is fcc Au.", "empty_sheet": {"cell": "C71", "unstrained_lattice_constant_A": 2.455, "faces_are_alike": true, "widest_straight_channel_radius_to_the_nuclei_A": 1.75, "buckling_A": 0.0, "cell_moment_muB": {"r²SCAN+rVV10": 2.0, "HSE06+rVV10": 2.0, "rev-vdW-DF2": 2.0, "RPBE": 2.0}, "work_function_of_the_upper_face_eV": 4.76, "about": "This is the lowest form that was found from starts near the plain cut. One whose atoms have hopped to other sites could be lower.", "largest_move_as_the_opening_relaxed_A": 0.28}, "free_atom_moment_muB": {"r²SCAN+rVV10": 1.0, "HSE06+rVV10": 1.0, "rev-vdW-DF2": 1.0, "RPBE": 1.0}, "outcome": "In r²SCAN+rVV10 the opening holds the atom 3.4 eV more tightly than the perfect sheet does, so getting away costs more than passing.", "energies": {"barrier_from_above_eV": {"r²SCAN+rVV10": 0.57, "HSE06+rVV10": 0.41, "rev-vdW-DF2": 0.7, "RPBE": 0.85}, "binding_energy_eV": {"r²SCAN+rVV10": 4.01, "HSE06+rVV10": 3.9, "rev-vdW-DF2": 4.05, "RPBE": 3.05}, "top_over_the_free_atom_eV": {"r²SCAN+rVV10": -3.43, "HSE06+rVV10": -3.49, "rev-vdW-DF2": -3.35, "RPBE": -2.2}, "deepest_minimum_over_the_solid_metal_eV": {"r²SCAN+rVV10": -0.19}, "top_over_the_solid_metal_eV": {"r²SCAN+rVV10": 0.38}, "deepest_minimum_over_an_adatom_on_the_perfect_sheet_eV": {"r²SCAN+rVV10": -3.35, "HSE06+rVV10": -3.46, "rev-vdW-DF2": -3.54, "RPBE": -3.15}, "top_over_an_adatom_on_the_perfect_sheet_eV": {"r²SCAN+rVV10": -2.77, "HSE06+rVV10": -3.05, "rev-vdW-DF2": -2.84, "RPBE": -2.3}}, "agreement": {"barrier_from_above": "The 4 functionals span 0.44 eV (77% of r²SCAN+rVV10's value), and agree on the sign.", "binding_energy": "The 4 functionals span 1.00 eV (25% of r²SCAN+rVV10's value), and agree on the sign.", "top_over_the_free_atom": "The 4 functionals span 1.29 eV (38% of r²SCAN+rVV10's value), and agree on the sign."}, "rates": {"about": "log₁₀ of the passages a second of an atom at the upper landing, by Arrhenius's law with an assumed, and not calculated, attempt frequency of 10¹³ per second. It leaves out getting away on the far side, and the atom's leaving by easier ways.", "at_100_C": {"r²SCAN+rVV10": 5.3, "HSE06+rVV10": 7.5, "rev-vdW-DF2": 3.5, "RPBE": 1.5, "spread_in_decades": 5.9}, "at_400_C": {"r²SCAN+rVV10": 8.7, "HSE06+rVV10": 9.9, "rev-vdW-DF2": 7.8, "RPBE": 6.6, "spread_in_decades": 3.3}}, "landing_from_above": {"height_A": 0.95, "nearest_neighbours_A": {"C": [1.99, 2.02, 2.02]}, "guest_hirshfeld_moment_muB": 0.34, "guest_bader_charge_e": 0.36, "largest_move_of_a_sheet_atom_A": 0.18, "cell_moment_muB": {"r²SCAN+rVV10": 1.0, "HSE06+rVV10": 1.0, "rev-vdW-DF2": 1.0, "RPBE": 1.0}, "work_function_of_the_upper_face_eV": 4.51}, "top_of_the_path": {"height_A": 0.0, "nearest_neighbours_A": {"C": [1.89, 1.89, 1.95]}, "guest_hirshfeld_moment_muB": 0.1, "guest_bader_charge_e": 0.45, "largest_move_of_a_sheet_atom_A": 0.31, "cell_moment_muB": {"r²SCAN+rVV10": 1.0, "HSE06+rVV10": 1.0, "rev-vdW-DF2": 0.97, "RPBE": 0.99}, "work_function_of_the_upper_face_eV": 4.79, "energy_of_bending_the_sheet_alone_eV": 1.11}, "path": {"about": "From above to below, in r²SCAN+rVV10, without the finer mesh. Energies count from the landing from above, and the images' include the smearing's entropy.", "steps": [{"minimum_eV": 0.0, "height_A": 0.95, "nearest_neighbours_A": {"C": [1.99, 2.02, 2.02]}}, {"hop": "climbed", "top_eV": 0.58, "images_height_A": [0.95, 0.63, 0.0, -0.63, -0.95], "images_eV": [0.0, 0.2, 0.58, 0.2, 0.0], "images_cell_moment_muB": [1.0, 1.0, 1.0, 1.0, 1.0]}, {"minimum_eV": 0.0, "height_A": -0.95, "nearest_neighbours_A": {"C": [1.99, 2.02, 2.02]}}], "crosses_this_far_from_the_axis_A": 0.2}, "structures": {"about": "Cartesian positions in Å, from r²SCAN+rVV10, of the guest and of 24 of the sheet's atoms about its way.", "cell": [[15.612, 0.0, 0.0], [-7.806, 13.521, 0.0], [0.0, 0.0, 14.0]], "empty": ["C 1.52 -0.88 0.00", "C -1.30 2.32 0.00", "C 0.02 1.78 0.00", "C -1.31 3.82 0.00", "C 1.34 -2.29 0.00", "C 2.64 -3.04 0.00", "C 2.65 -0.02 0.00", "C 3.95 -0.77 0.00", "C 1.32 2.34 0.00", "C 2.62 1.53 0.00", "C 0.00 4.55 0.00", "C 1.32 3.83 0.00", "C 3.93 -2.27 0.00", "C 3.90 2.26 0.00", "C -3.96 -0.77 0.00", "C -3.94 -2.28 0.00", "C -2.65 -3.06 0.00", "C -2.66 -0.03 0.00", "C -1.53 -0.91 0.00", "C -3.90 2.25 0.00", "C -2.61 1.51 0.00", "C 0.00 -4.51 0.00", "C -1.36 -2.31 0.00", "C -0.01 -3.04 0.00"], "landing_from_above": ["Au 0.01 0.00 1.02", "C 1.54 -0.89 0.13", "C -1.31 2.36 0.06", "C 0.04 1.83 0.17", "C -1.32 3.83 0.00", "C 1.35 -2.32 0.04", "C 2.64 -3.06 0.00", "C 2.69 -0.01 0.04", "C 3.97 -0.76 0.00", "C 1.34 2.38 0.05", "C 2.64 1.54 0.03", "C 0.01 4.57 -0.01", "C 1.34 3.85 -0.01", "C 3.94 -2.27 0.00", "C 3.92 2.27 0.00", "C -3.98 -0.78 0.00", "C -3.95 -2.29 -0.01", "C -2.67 -3.08 -0.01", "C -2.69 -0.04 0.06", "C -1.57 -0.95 0.17", "C -3.90 2.25 0.01", "C -2.62 1.51 0.05", "C 0.00 -4.53 0.00", "C -1.39 -2.36 0.05", "C -0.01 -3.06 0.03"], "top_of_the_path": ["Au -0.17 0.10 0.00", "C 1.52 -0.88 0.00", "C -1.25 2.42 0.09", "C 0.13 1.95 0.24", "C -1.30 3.88 0.03", "C 1.34 -2.32 -0.02", "C 2.63 -3.05 -0.01", "C 2.68 0.00 0.02", "C 3.96 -0.75 0.01", "C 1.40 2.48 0.10", "C 2.66 1.57 0.05", "C 0.03 4.61 0.02", "C 1.37 3.92 0.03", "C 3.92 -2.26 0.00", "C 3.94 2.28 0.02", "C -4.01 -0.81 -0.03", "C -3.98 -2.33 -0.02", "C -2.71 -3.15 -0.03", "C -2.72 -0.13 -0.09", "C -1.63 -1.09 -0.24", "C -3.88 2.24 0.00", "C -2.60 1.50 0.00", "C -0.01 -4.55 -0.02", "C -1.45 -2.45 -0.10", "C -0.03 -3.09 -0.05"]}, "run_times": ["relaxation with r²SCAN+rVV10 in our DFT code (2 atoms): 4 s on 8 vCPUs (AMD EPYC).", "starting structures, relaxed by the learned potential PET-MAD-S 1.6 (71 atoms): 57 s on 4 vCPUs (AMD EPYC).", "r²SCAN+rVV10 relaxations in our DFT code, with searches for lower electronic states, 17 runs (71 to 72 atoms): 127 to 431 s each on 16 vCPUs (AMD EPYC).", "a search for resting places and paths, by the learned potential PET-MAD-S 1.6 (72 atoms): 294 s on 8 vCPUs (AMD EPYC).", "r²SCAN+rVV10 climbing elastic band in our DFT code, with a search for lower electronic states at its top (72 atoms): 1,063 s on 16 vCPUs (Intel Xeon).", "single points in our DFT code, with searches for lower electronic states, by r²SCAN+rVV10, rev-vdW-DF2, RPBE, 4 runs (1 to 72 atoms): 47 to 1,296 s each on 16 vCPUs (AMD EPYC, Intel Xeon).", "HSE06+rVV10 single point in our DFT code, started from r²SCAN+rVV10's, with searches for lower electronic states, 3 runs (71 to 72 atoms): 35 to 52 s each on one H100.", "single points in our DFT code, with searches for lower electronic states, by r²SCAN+rVV10 (71 atoms): 71 s on 16 vCPUs (AMD EPYC).", "HSE06+rVV10 single point in our DFT code, started from r²SCAN+rVV10's, with searches for lower electronic states (1 atoms): 10 s on one H200.", "r²SCAN+rVV10 relaxation of the solid metal in our DFT code (1 atoms): 17 s on 8 vCPUs (AMD EPYC)."]}